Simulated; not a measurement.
{"formula": "CrO(PO4)", "space_group": "Cc", "property": "altermagnetism and spin splitting", "method": {"name": "r²SCAN+U (U = 1 eV on Cr)", "program": "dft", "known_error": "Its classing of a given order agreed with a second analysis for all 137 antiferromagnets in our tests, so it is as sure as the calculated order and structure."}, "notes": ["In the calculated order, spins are opposed in half of the Cr–Cr pairs at 4.82 Å and in all at 4.94 Å. The real crystal's pattern can be another.", "The remaining notes are on the crystal's structure and ground state.", "In our tests on oxides, the gap in r²SCAN with a U missed measured ones by 0.5 eV on average, and was about as often too wide as too narrow.", "r²SCAN+U can choose the wrong magnetic order, or give one to a crystal that really has none."], "caution": "The crystal's structure or ground state is in some doubt; see the notes after the results.", "values": {"is_altermagnet": false, "largest_spin_moment_within_a_sphere_μB": 0.82, "best_other_order_less_best_altermagnet_meV_per_magnetic_atom": -3.8}, "structure": {"cell": {"a": 7.091, "b": 6.876, "c": 7.782, "beta": 100.24}, "sites": [["Cr", "4a", 0, 0.2066, 0], ["P", "4a", 0.2095, 0.4618, 0.7242], ["O", "4a", 0.0272, 0.4223, 0.148], ["O", "4a", 0.1652, 0.3326, 0.8704], ["O", "4a", 0.1303, 0.0486, 0.0946], ["O", "4a", 0.2712, 0.3365, 0.5807], ["O", "4a", 0.3745, 0.3941, 0.2878]], "relaxed_in": "r²SCAN+U (U = 1 eV on Cr)", "starting_structure": "a calculated one from the Materials Project"}, "ground_state": {"method": "r²SCAN+U", "program": "dft", "energy_above_hull_meV_per_atom": 42, "magnetic_order": "antiferromagnetic"}, "notes_on_the_results": {"notes": ["It isn't an altermagnet, since a translation takes one spin's atoms to the other's, which makes the two spins' bands the same at every k-point. Of the orders that were searched, the best altermagnet lies 3.8 meV per Cr higher. That compares the best order of each sort on the structure and k-points of the search's rougher runs, and so leaves out what each gains by relaxing.", "The remaining notes are on the crystal's structure and ground state.", "The crystal's relaxation moved far from the starting structure.", "Another structure of this formula, one from the Materials Project in space group P4/n, lies 15 meV per atom below the crystal."]}}